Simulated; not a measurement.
{"formula": "Sr2Pd3Sb2", "space_group": "C2/m", "property": "Mössbauer parameters", "of": {"nucleus": "121Sb"}, "method": {"name": "r²SCAN", "program": "dft", "known_error": "In our tests its isomer shifts missed 16 measured ones by 0.5 mm/s on average, and its quadrupole couplings missed 83 measured ones of various elements, three of them Sb's, by 10% in the median."}, "notes": ["The parameters are for atoms at rest. Velocities are for the γ ray of 37.13 keV. The coupling is eQVzz, for the ground level's tabulated quadrupole moment Q of −543 mb (Stone, IAEA, INDC(NDS)-0833, 2021).", "The isomer shift is against InSb, from the density at the nucleus by a straight line that is fitted to the measured shifts of 16 sites. In our tests that line put InSb itself at +0.47 mm/s, and not at zero. How well it ranks similar crystals hasn't been tested.", "Spin–orbit coupling is left out, which can move the gradients at and beside Sb. In our tests it moved some heavy elements' by next to nothing, and Bi's in Bi₂Se₃ by over half."], "values": {"sites": {"Sb": {"isomer_shift_mm_per_s": 1.15, "quadrupole_coupling_mm_per_s": 7.46, "Vzz_1e21_V_per_m2": -17.0, "asymmetry": 0.65, "Vzz_axis": "at 63° to its shortest bond (to Pd)"}}}, "structure": {"cell": {"a": 11.479, "b": 4.446, "c": 7.226, "beta": 113.84}, "sites": [["Sr", "4i", 0.3666, 0, 0.2473], ["Pd", "2a", 0, 0, 0], ["Pd", "4i", 0.1349, 0, 0.4262], ["Sb", "4i", 0.3542, 0, 0.7725]], "relaxed_in": "r²SCAN", "starting_structure": "a calculated one from the Alexandria database"}, "ground_state": {"method": "r²SCAN", "program": "dft", "energy_above_hull_meV_per_atom": 121, "magnetic_order": "none"}, "notes_on_the_results": {"notes": ["By Löwdin's projections, Sb's valence shell holds 1.49 s and 3.61 p electrons, of which the p orbital along the axis of Vzz holds 1.33 electrons, and the two across it 1.14 each on average. These counts move charge from anions to cations, so they compare only between sites with like neighbours, and to about 0.03 electron. In our tests an imbalance of under 0.2 electron followed the gradient poorly. In a few test crystals an s electron was worth about −19 mm/s of shift, and a p electron +1."]}, "run_times": {"this_property": ["r²SCAN single point with electric field gradients, 2 runs (7 atoms): 23 s (1,152 k-points) and 49 s (2,400 k-points) on 16 vCPUs (Intel Xeon).", "r²SCAN single point (7 atoms, 525 k-points): 5 s on 16 vCPUs (AMD EPYC).", "Together these used 21 vCPU-minutes."]}}